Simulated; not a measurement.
{"formula": "TlAgPuS3", "space_group": "Cmcm", "property": "electric field gradients and quadrupole couplings", "method": {"name": "r²SCAN", "program": "dft", "known_error": "In our tests on 74 crystals, none a known magnet or with a U, 83 quadrupole couplings lay typically 10% from the measured ones, but small ones can be far off, and in four salts with nearly degenerate d orbitals Fe's Mössbauer splittings were mostly 1.6 to 3 times too large."}, "notes": ["The gradients are for atoms at rest. Vzz is the tensor's principal value of largest size. A coupling is the size of eQVzz/h, for the isotope's tabulated quadrupole moment Q (Stone, IAEA, INDC(NDS)-0833, 2021). A site's number counts its element's sites in the structure's order.", "Spin–orbit coupling is left out, which can move the gradients at and beside Tl and Pu. In our tests it moved some heavy elements' by next to nothing, and Bi's in Bi₂Se₃ by over half.", "We haven't compared a gradient at Tl with measurement, so the known error doesn't cover it.", "The gradients are those of the magnetic state, whose order, uneven filling of the orbitals or slight distortion can give a site a gradient or an asymmetry that the structure's symmetry forbids. Where it makes a site's atoms differ, the largest is given. An NQR line leaves out the hyperfine field of that order, which would split it.", "The remaining notes are on the crystal's structure and ground state.", "A partly filled 5f shell has several states in r²SCAN, and a calculation can end in one that is up to 0.1 eV per atom above the lowest, with another gap and another ranking of the magnetic orders.", "r²SCAN puts the filled 5f levels of plutonium too high and the empty ones too low, so the real gap may be much wider than r²SCAN's.", "r²SCAN can choose the wrong magnetic order, or give one to a crystal that really has none."], "caution": "The crystal's structure or ground state is in some doubt; see the notes after the results.", "structure": {"cell": {"a": 4.103, "b": 13.778, "c": 10.589}, "sites": [["Tl", "4c", 0, 0.2727, 0.25], ["Ag", "4c", 0, 0.5657, 0.25], ["Pu", "4a", 0, 0, 0], ["S", "4c", 0, 0.9461, 0.25], ["S", "8f", 0, 0.3734, 0.5318]], "relaxed_in": "r²SCAN", "starting_structure": "a calculated one from the Open Quantum Materials Database"}, "values": {"sites": {"Tl": {"Vzz_1e21_V_per_m2": -5.3, "asymmetry": 0.03}, "Ag": {"Vzz_1e21_V_per_m2": -7.61, "asymmetry": 0.08}, "Pu": {"Vzz_1e21_V_per_m2": null}, "S1": {"Vzz_1e21_V_per_m2": -4.62, "asymmetry": 0.46, "Vzz_axis": "along c", "isotope": "33S", "quadrupole_coupling_size_MHz": 7.75, "highest_NQR_line_MHz": 4.01}, "S2": {"Vzz_1e21_V_per_m2": 5.23, "asymmetry": 0.08, "Vzz_axis": "towards a neighbouring Ag", "isotope": "33S", "quadrupole_coupling_size_MHz": 8.77, "highest_NQR_line_MHz": 4.39}}}, "ground_state": {"method": "r²SCAN", "program": "dft", "energy_above_hull_meV_per_atom": 0, "magnetic_order": "ferromagnetic", "kind_of_order_is_decided_in_this_method": false}, "notes_on_the_results": {"notes": ["In 10²¹ V/m², Vzz comes out as −30.3 (asymmetry 0.65) at Pu. That isn't given as a value, since the f shell may be partly filled, and this calculation can't be relied on for which of its orbitals are filled.", "By Löwdin's projections, S1's p orbital along the axis of Vzz holds 1.56 electrons, and the two across it 1.53 each on average; S2's p orbital along the axis of Vzz holds 1.49 electrons, and the two across it 1.54 each on average. These counts move charge from anions to cations, so they compare only between sites with like neighbours, and to about 0.03 electron. In our tests an imbalance of under 0.2 electron followed the gradient poorly.", "The remaining notes are on the crystal's structure and ground state.", "The ground state's moments on plutonium are the spins alone, without the orbital moments that spin–orbit coupling brings. The real moments on plutonium, and their order, may be quite different, or they may vanish.", "The magnetic order is undecided, since the lowest states are too close to rank with confidence.", "The gap depends on the order: in r²SCAN and on the same k-points, another state, with opposed spins and no net moment, has a gap that is 0.05 eV wider."]}, "run_times": {"this_property": ["r²SCAN single point with electric field gradients (12 atoms, 144 k-points, spin-polarised): 45 s on 16 vCPUs (Intel Xeon).", "r²SCAN single point (12 atoms, 144 k-points, spin-polarised): 55 s on 16 vCPUs (Intel Xeon).", "Together these used 27 vCPU-minutes."]}}